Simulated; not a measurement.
{"formula": "La2VIr3P4", "space_group": "P-4m2", "property": "plasma frequency and Fermi velocity", "method": {"name": "r²SCAN", "program": "The DFT code and BoltzTraP2 26.3.1", "known_error": "In our tests on 28 metals, its plasma frequencies missed the measured ones by 13% in the median and were mostly too high, most of all in the magnets Fe and FeSn, at 1.7 and 2.6 times the measured."}, "notes": ["BoltzTraP2 interpolated the bands from 84 irreducible k-points. The sums over the Fermi surface are at 300 K, without spin–orbit coupling. The plasma frequency is Drude's, unscreened. All electrons are taken to have one mean free path λ, which isn't calculated. Correlations that make electrons heavier are left out.", "These are the figures of the magnetic order that is given, and can change much with that order.", "The remaining notes are on the crystal's structure and ground state.", "r²SCAN can give a metal moments that are too large, or that the real one lacks, and can choose the wrong order."], "values": {"plasma_frequency_eV": 3.19, "rms_fermi_velocity_1e5_m_per_s": 4.33, "resistivity_times_mean_free_path_1e-16_ohm_m2": 22.0, "lowest_plasma_frequency_eV": 1.61, "highest_plasma_frequency_eV": 3.74, "resistivity_times_mean_free_path_along_best_axis_1e-16_ohm_m2": 16.3, "resistivity_times_mean_free_path_along_worst_axis_1e-16_ohm_m2": 71.9}, "structure": {"cell": {"a": 4.244, "c": 9.623}, "sites": [["La", "2g", 0, 0.5, 0.2617], ["V", "1a", 0, 0, 0], ["Ir", "1b", 0.5, 0.5, 0], ["Ir", "2g", 0, 0.5, 0.6084], ["P", "1c", 0.5, 0.5, 0.5], ["P", "1d", 0, 0, 0.5], ["P", "2g", 0, 0.5, 0.87]], "relaxed_in": "r²SCAN", "starting_structure": "a calculated one from the Alexandria database"}, "ground_state": {"method": "r²SCAN", "program": "dft", "energy_above_hull_meV_per_atom": 24, "magnetic_order": "antiferromagnetic"}, "notes_on_the_results": {"notes": ["The plasma frequency is 3.74 eV in the ab plane and 1.61 along c, with a root mean square of 3.19. On their own k-mesh, these sums have 0.36 states per eV and atom at the Fermi level.", "The resistivity times λ is 16.3 × 10⁻¹⁶ Ω m² in the ab plane and 71.9 along c, with a harmonic mean of 22.0."]}, "run_times": {"this_property": ["r²SCAN single point with band energies, 3 runs (20 atoms, 256 k-points, spin-polarised): from 40 s (bands at 40 k-points) to 3.6 min (bands at 320 k-points) on 16 vCPUs (AMD EPYC), summing to 5.2 min.", "BoltzTraP2, band interpolation and Boltzmann transport, 2 runs (20 atoms, 24 bands): 4 s (40 irreducible k-points) and 5 s (84 irreducible k-points) on 4 vCPUs (Intel Xeon).", "Together these used 85 vCPU-minutes."]}}